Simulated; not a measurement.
{"fragment": "cyclo[C(CHC)CHCHCHCHCH]", "formula": "C8H6", "face": "Ru(0001)", "about": "Part of a network of reactions for the thermal atomic layer deposition of Ru on itself. The slab was cut from the crystal at rev-vdW-DF2's lattice (a = 2.711, c = 4.276 Å), and is 6.4 Å thick, with its lowest 50% of atoms held. In rev-vdW-DF2's tests of this slab with Cl, CO and an adatom, a finer k-mesh than the energies' moved an energy of adsorption by up to 0.01 eV (0.5%), a wider cell (where the site was the same) by 0.01 eV (0.6%), and more held layers by 0.07 eV (3.3%), where the percentages are of those energies' mean size.", "method": "Plane-wave PAW DFT. rev-vdW-DF2 made the structures and vibrations, from starts that learned potentials proposed, and r²SCAN+rVV10, optB88-vdW and RPBE are single points on those structures. optB88-vdW is close kin to rev-vdW-DF2, so their agreement shows little, and RPBE has no dispersion, so it binds large fragments too weakly. A star marks what is adsorbed. Each fragment is alone in its cell on a clean face, where a film that grows is crowded and rough. Energies are electronic, with no zero-point energy unless they say so. The slab is Ru64, with its lowest 32 atoms held, in a cell of 1.02 nm² by 22.5 Å, with a dipole correction. Its k-mesh is 2×2 shifted for structures and 3×3 shifted for energies, which are extrapolated from a Gaussian smearing of 0.2 eV. Each energy had a search for lower electronic states. rev-vdW-DF2's also tested for a magnet, and the other methods have spin only where it found one. Free molecules and solids were relaxed in rev-vdW-DF2 too, in cells and meshes of their own, and each method has one cutoff for them and the slab. Atoms count as bonded within 1.22 times the sum of their covalent radii plus 0.1 Å, and hollows of different stacking aren't told apart. Wavenumbers are with the slab held still, so by the reduced mass the stretch of a bond to one of its atoms is too low, by up to about half where that atom is much the lighter.", "search": "The learned potential PET-MAD relaxed 112 starts, which were made by docking it at random sites. It then tried 96 changes to the lowest. Another learned potential relaxed 144 more starts. DFT relaxed 3 of the proposed structures.", "known_errors": ["Against 9 binding energies of H, O and small molecules on Ru, Rh and Ir, derived from measurements, the mean absolute error was 0.33 eV (29% of the mean size) in rev-vdW-DF2, 0.49 (43%) in r²SCAN+rVV10, 0.33 (29%) in optB88-vdW and 0.29 (25%) in RPBE. In rev-vdW-DF2, all of them were too strong. RPBE's error is mostly that of NH₃ and two alkanes, which it binds too weakly or not at all. In rev-vdW-DF2, 7 differences between them of over 0.2 eV (0.61 on average) were 25% off, and 100% had the right sign. So rev-vdW-DF2 missed our pass mark (0.2 eV and 25%, with differences under 50% off and 85% right in sign). Trends between faces are barely tested. No measured case had a halogen, a precursor or a large ligand, or was on Mo or a compound.", "A random 75 early fragments were searched again, about three times as hard and from another seed. In rev-vdW-DF2 that found a state over 0.1 eV lower (3% of a mean formation energy) in 6 of them, by at most 0.8 eV. The larger ones among them had had about 50 to 65 starts on PET-MAD, where later ones have 112."], "first_starts_that_became_something_else_on_PET-MAD": {"cyclo[C(CHC)CHCHCCHCH]* + H*": 4, "cyclo[CCHCHCHCHCH]* + CHC*": 1, "[C][CH][C]1[CH]2[C][C][CH][CH]12* + 2 H*": 1, "[C]1[CH][C]12[CH][CH][CH][CH][CH]2*": 1, "others": 1}, "formation_energy_eV": {"reaction": "8 CH4(g) → cyclo[C(CHC)CHCHCHCHCH]* + 13 H2(g)", "rev-vdW-DF2": 5.9, "r²SCAN+rVV10": 6.7, "optB88-vdW": 6.14, "RPBE": 9.05, "range": "3.15 eV, 45% of their mean size (0.80 eV without RPBE)", "signs": "agree"}, "in_rev-vdW-DF2": {"bonded": "C to 3 Ru; C to 1 Ru (×7)", "bonds_to_the_slab_Å": {"C1–Ru(s)": [2.02, 2.02, 2.1], "C2–Ru(s)": [2.16], "C4–Ru(s)": [2.52], "C5–Ru(s)": [2.15], "C7–Ru(s)": [2.47], "C9–Ru(s)": [2.21], "C11–Ru(s)": [2.34], "C13–Ru(s)": [2.22]}, "own_bonds_Å": {"C1–C2": 1.44, "C2–C4": 1.46, "C4–C5": 1.45, "C5–C7": 1.44, "C7–C9": 1.44, "C9–C11": 1.46, "C4–C13": 1.46, "C11–C13": 1.43}, "bader_charge_e": -0.85, "bader_charges_e": {"C1": -0.5, "C2": -0.1, "C4": -0.05, "C5": -0.11, "C7": -0.1, "C9": -0.1, "C11": -0.1, "C13": -0.11}, "work_function_eV": {"clean": 5.3, "with_it": 4.29}, "d_band_centre_of_the_bonded_atoms_when_clean_eV": -1.46, "largest_move_of_a_slab_atom_Å": 0.12, "wavenumbers_cm-1": "83 117 184 258 285 350 410 454 469 476 505 513 561 607 639 727 756 766 777 813 852 871 909 963 973 1102 1107 1125 1142 1234 1284 1325 1346 1374 1393 1430 2996 3029 3042 3056 3061 3062", "poses_and_their_eV_above_it_on_the_structures_mesh": [["C to 3 Ru; C to 1 Ru (×7)", 0.0], ["C to 3 Ru; C to 1 Ru (×6)", 0.17], ["C to 3 Ru; C to 1 Ru (×7)", 0.29]], "structure_Å": "C1 0.00 0.00 1.30; C2 -0.04 1.19 2.11; H3 0.84 1.50 2.70; C4 -1.22 2.04 2.13; C5 -2.56 1.50 2.17; H6 -2.70 0.48 2.52; C7 -3.69 2.39 2.14; H8 -4.67 1.96 2.41; C9 -3.55 3.82 2.18; H10 -4.35 4.41 2.65; C11 -2.20 4.35 2.23; H12 -2.07 5.39 2.56; C13 -1.06 3.49 2.25; H14 -0.10 3.87 2.61; Ru(s) -1.39 -0.80 0.07; Ru(s) 1.44 -0.77 0.11; Ru(s) 0.05 1.65 0.00; Ru(s) -2.72 1.58 0.02; Ru(s) -4.04 3.96 0.04; Ru(s) -1.29 4.01 0.10"}, "run_times": ["a search for a fragment's poses with the learned potential PET-MAD (78 atoms): 481 s on 16 vCPUs (AMD EPYC).", "relaxations with a learned potential, and not DFT (78 atoms): 18 s on one shared H100.", "rev-vdW-DF2 relaxation of a slab, 4 runs (64 to 78 atoms): 29 to 91 s each on 16 vCPUs (AMD EPYC).", "rev-vdW-DF2 single point on a slab, with a search for lower electronic states, 3 runs (64 to 78 atoms): 16 to 310 s each on 16 vCPUs (AMD EPYC).", "r²SCAN+rVV10 single point on a slab, with a search for lower electronic states, 2 runs (64 to 78 atoms): 113 to 130 s each on 16 vCPUs (AMD EPYC).", "optB88-vdW single point on a slab, with a search for lower electronic states, 2 runs (64 to 78 atoms): 32 to 46 s each on 16 vCPUs (AMD EPYC).", "RPBE single point on a slab, with a search for lower electronic states, 2 runs (64 to 78 atoms): 24 to 31 s each on 16 vCPUs (AMD EPYC).", "rev-vdW-DF2 force constants of an adsorbate by finite differences in the DFT code, 3 runs (78 atoms): 333 to 361 s each on 16 vCPUs (AMD EPYC)."]}